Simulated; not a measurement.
{"formula": "CuNpSe2", "space_group": "P2_1/c", "property": "relaxed structure and formation energy", "method": {"name": "r²SCAN", "program": "dft", "known_error": "On compounds of Pa to Cm in our tests, with or without rVV10, it missed over 50 measured formation enthalpies by 0.07 to 0.08 eV per atom and 147 volumes by 2.2% on average."}, "notes": ["A learned potential took the relaxation's first steps, and DFT finished it. No distortion of lower symmetry was looked for, except any that an order of spins or orbitals brings, so the crystal may be unstable against one.", "The values with spin–orbit coupling rest on a further run, with no atom moved and the spins started along c. All the others leave it out. With Pa to Cm we haven't tested the coupling's effect on the formation energy against measurement, and it can differ much between functionals and between programs.", "The hull is built from a list of measured and predicted phases of these elements, in the same method. Most of those were relaxed by a learned potential and then loosely by DFT, which in a few left the potential's cell as it was.", "In our tests the cohesive energies of 22 transition metals missed by 0.4 eV per atom on average, and a compound carries its elements' errors in proportion.", "In our tests the cohesive energies of Th to Cm missed by up to 1 eV per atom.", "A label such as Se1 counts that element's sites, in the structure's order.", "The formation energy is relative to fcc Cu, α-Np and trigonal Se.", "Our list of phases has no other structure of this formula, so none was compared.", "A partly filled 5f shell has several states in r²SCAN, and a calculation can end in one that is up to 0.1 eV per atom above the lowest, with another gap and another ranking of the magnetic orders.", "The moments on neptunium are the spins alone, without the orbital moment, which opposes the spin and is usually as large or larger. The real moments on neptunium, and their order, may be quite different, or they may vanish.", "Neptunium has no stable isotope, so this crystal is radioactive.", "With spin–orbit coupling a gap in r²SCAN is usually too narrow, so it needn't be nearer the real one than the gap without.", "r²SCAN can choose the wrong magnetic order, or give one to a crystal that really has none."], "caution": "Some of these results are doubtful; see the notes after them.", "values": {"formation_energy_eV_per_atom": -1.293, "energy_above_hull_meV_per_atom": 0, "cohesive_energy_eV_per_atom": 4.62, "band_gap_eV": 0.63, "gap_is_direct": false, "least_direct_gap_eV": 0.66, "density_g_per_cm3": 8.55, "volume_Å3_per_atom": 22.26, "magnetic_order": "ferromagnetic", "kind_of_order_is_decided_in_this_method": true, "net_moment_μB_per_formula_unit": 4.0, "formation_energy_with_spin_orbit_eV_per_atom": -1.237, "band_gap_with_spin_orbit_eV": 0.46, "dimensions_of_bonding": 3, "is_polar": false, "nearest_neighbours_Å": {"Cu–Se": 2.44, "Np–Se": 2.95}, "neighbours": {"Cu": "4 Se at 2.44 to 2.61 Å and 1 Cu at 2.57 Å [CuSe₄ tetrahedron, angles 102 to 120°]", "Np": "7 Se at 2.95 to 3.15 Å", "Se1": "3 Cu (1 at 2.46, 1 at 2.49 and 1 at 2.61 Å) and 3 Np (1 at 2.98, 1 at 2.99 and 1 at 3.15 Å)", "Se2": "1 Cu at 2.44 Å and 4 Np at 2.95 to 3.02 Å"}, "shortest_distances_of_other_pairs_Å": {"Cu–Np": 3.42}, "lowest_mixture_of_other_formulas": [{"formula": "Np2Se3", "space_group": "Pnma", "share_of_atoms": 0.625, "formation_energy_eV_per_atom": -1.964, "structure_is_by_analogy": true}, {"formula": "Cu3Se2", "space_group": "P-42_1m", "share_of_atoms": 0.312, "formation_energy_eV_per_atom": -0.191, "structure_is_from": "the Materials Project"}, {"formula": "Cu", "share_of_atoms": 0.062}], "energy_above_that_mixture_meV_per_atom": -5}, "measured": ["Measured at 100 K: a = 6.680 Å, b = 7.438 Å, c = 7.107 Å and β = 97.16° (Wells et al., Acta Crystallographica E, 2009; COD 2221217). The relaxed volume is 1.6% larger. In the measured cell, the relaxed fractional coordinates put every atom within 0.06 Å of its measured place. One Cu atom's nearest Cu in the measured crystal lies at 2.64 Å, and in the relaxed one those two lie 2.57 Å apart. Either the calculation or the measurement may be at fault, since published coordinates are often much less sure than the cell.", "Measured: volume 21.90 Å³/atom (100 K, diffraction)."], "structure": {"cell": {"a": 6.723, "b": 7.452, "c": 7.168, "beta": 97.39}, "sites": [["Cu", "4e", 0.0712, 0.1556, 0.0474], ["Np", "4e", 0.3065, 0.5508, 0.1942], ["Se", "4e", 0.0935, 0.6139, 0.7812], ["Se", "4e", 0.4169, 0.2229, 1.0016]], "relaxed_in": "r²SCAN", "before_relaxation": {"source": "a measured one from the Crystallography Open Database", "space_group": "P2_1/c", "cell": {"a": 6.68, "b": 7.438, "c": 7.107, "beta": 97.16}, "sites": [["Cu", "4e", 0.07, 0.1616, 0.0494], ["Np", "4e", 0.3068, 0.5482, 0.1976], ["Se", "4e", 0.0998, 0.6089, 0.7808], ["Se", "4e", 0.4183, 0.2241, 0.9997]]}}, "notes_on_the_results": {"notes": ["Through its 4 Se, Cu shares edges with 1 Cu and 4 Np, and corners with 4 Cu (Cu–Se–Cu 102 to 150°) and 5 Np. Through its 7 Se, Np shares edges with 4 Cu and 7 Np, and corners with 5 Cu and 4 Np.", "The relaxed crystal is itself among the listed phases, one from the Materials Project, and the Materials Project or the COD lists a sample in its space group.", "The band gap is indirect, from a point near k = (0, 0.25, 0) to Γ. At their nearest, the two edges' k-points lie 0.21 Å⁻¹ apart. Both edges of the gap belong to the majority spin. The least direct gap within one spin lies at Γ. r²SCAN puts the filled 5f levels of neptunium too high and the empty ones too low, so the real gap may be much wider than r²SCAN's. Here k is in the reciprocal axes of the conventional cell.", "Spin–orbit coupling changes the gap by at most a third, and on average narrows the direct gaps by under a third of the least one, so the bands are taken not to be inverted by it. Its band edges weren't searched for again with spin–orbit coupling, so its gap with that may be too wide."]}, "run_times": {"relaxation_and_ground_state": ["r²SCAN single point, with its SCF unconverged (16 atoms, 36 k-points, spin-polarised): 5.0 min on 4 vCPUs (Intel Xeon 6975P-C).", "r²SCAN single point, with its SCF unconverged, 3 runs (spin-polarised): from 11 min (32 atoms, 64 k-points) to 3.2 h (64 atoms, 32 k-points) on 16 vCPUs (AMD EPYC), summing to 3.7 h.", "r²SCAN single point, 20 runs (spin-polarised): from 53 s (16 atoms, 60 k-points, light settings) to 45 min (32 atoms, 32 k-points, light settings) on 16 vCPUs (AMD EPYC), summing to 2.3 h.", "r²SCAN single point, 3 runs (spin-polarised): from 35 min (32 atoms, 64 k-points) to 2.6 h (64 atoms, 32 k-points) on 32 vCPUs, summing to 3.9 h.", "r²SCAN relaxation, with its SCF unconverged (16 atoms, 60 k-points, spin-polarised): 2.3 min on 16 vCPUs (AMD EPYC).", "r²SCAN relaxation (16 atoms, 60 k-points, spin-polarised, 9 steps): 6.0 min on one H100 GPU.", "r²SCAN single point with band energies, 3 runs (16 atoms, spin-polarised): from 3.8 min (36 k-points, bands at 17 k-points) to 17 min (128 k-points, bands at 127 k-points) on 16 vCPUs (AMD EPYC), summing to 35 min.", "r²SCAN+SOC single point with band energies (16 atoms, 36 k-points, bands at 17 k-points): 14 min on 16 vCPUs (AMD EPYC).", "Together these used 235 vCPU-hours and 6.0 min of an H100."]}}